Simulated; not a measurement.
{"formula": "Y3Ti4O12", "space_group": "Pnma", "property": "surface energy and band edges", "of": {"face": "(1 1 0)", "termination": "O (out of Ti2O5), with O (out of YO) at 0.16 Å, Y (out of YO) at 0.59 Å, Ti2O4 (out of Ti2O5) at 0.90 Å and O at 1.44 Å beneath it as cut"}, "method": {"name": "r²SCAN+U (U = 1.4 eV on Ti) on a slab", "program": "dft"}, "notes": ["The cut isn't flat, but goes round some atoms.", "The cut breaks 14.6 Y–O (2.26 to 2.62 Å) and 9.7 Ti–O (1.90 to 2.35 Å) bonds per nm², for the two new faces together.", "With a U, the d or f electrons at a face may have several states, and no other was sought.", "The slab is bare and stoichiometric. A learned potential (PET-OMat) chose its cut and starting positions, from which r²SCAN+U relaxed it, with its middle held.", "The remaining notes are on the crystal's structure and ground state.", "r²SCAN+U can choose the wrong magnetic order, or give one to a crystal that really has none.", "A U can give moments to a compound with one d electron that really has none, as it does the metal SrVO₃, and VO₂, whose ions really pair."], "caution": "Some of these results are doubtful; see the notes after them.", "values": {"surface_energy_J_per_m2": null, "ionisation_energy_eV": null, "electron_affinity_eV": null}, "structure": {"cell": {"a": 22.132, "b": 7.454, "c": 5.289}, "sites": [["Y", "4c", 0.0265, 0.25, 0.0476], ["Y", "4c", 0.1713, 0.25, 0.5851], ["Y", "4c", 0.292, 0.25, 0.0592], ["Ti", "8d", 0.0605, 0.5132, 0.5516], ["Ti", "8d", 0.1759, 0.5021, 0.0653], ["O", "4c", 0.0716, 0.25, 0.4525], ["O", "4c", 0.1945, 0.25, 0.1767], ["O", "4c", 0.3178, 0.25, 0.4791], ["O", "4c", 0.4425, 0.25, 0.1839], ["O", "8d", 0.0129, 0.5449, 0.2461], ["O", "8d", 0.1115, 0.07, 0.877], ["O", "8d", 0.1448, 0.5406, 0.3983], ["O", "8d", 0.2344, 0.0511, 0.7913]], "relaxed_in": "r²SCAN+U (U = 1.4 eV on Ti)", "starting_structure": "a guess, made by putting other elements into another crystal's structure, and relaxing or resizing it with learned potentials", "slab": {"atoms": 228, "thickness_A": 21.2, "surface_cell": {"a": 5.29, "b": 23.35, "gamma": 90.0}}}, "ground_state": {"method": "r²SCAN+U", "program": "dft", "energy_above_hull_meV_per_atom": 0, "magnetic_order": "antiferromagnetic", "kind_of_order_is_decided_in_this_method": false}, "notes_on_the_results": {"notes": ["The slab, or the cell that it's set against, may not have kept the crystal's state of spins and orbitals. So its figures are unreliable, and none is given as a value.", "The remaining notes are on the crystal's structure and ground state.", "The magnetic order is undecided, since the lowest states are too close to rank with confidence.", "The gap depends on the order: in r²SCAN+U and on the same k-points, another state, with a net moment of 0.5 μB per formula unit, has a gap that is 0.07 eV narrower."], "on_the_method": {"known_error": "None applies, since it gives no value."}}, "run_times": {"this_property": ["The learned potential PET-OMat, first guess at the structure, which DFT may not use (76 atoms): 19 s on 4 vCPUs (AMD EPYC).", "The learned potential PET-OMat, screening and relaxations of candidate slabs, 6 runs: from 13 s (at most 96 atoms) to 14 min (at most 200 atoms, 6 faces) on 16 vCPUs (AMD EPYC), summing to 25 min.", "r²SCAN+U relaxation in a fixed cell, 6 runs (spin-polarised, cell with vacuum): from 5.7 min (76 atoms, 15 k-points, 8 steps) to 42 min (152 atoms, 5 k-points, 13 steps) on 16 vCPUs, summing to 2.2 h.", "r²SCAN+U relaxation in a fixed cell, 3 runs (spin-polarised, cell with vacuum): from 19 min (228 atoms, 5 k-points, 8 steps) to 3.9 h (228 atoms, 14 k-points, 20 steps) on 32 vCPUs (Intel Xeon), summing to 4.9 h.", "r²SCAN+U single point, 9 runs (spin-polarised): from 75 s (76 atoms, 48 k-points) to 18 min (152 atoms, 12 k-points, cell with vacuum) on 16 vCPUs, summing to 53 min.", "r²SCAN+U single point, 6 runs (spin-polarised, cell with vacuum): from 18 min (228 atoms, 12 k-points) to 58 min (228 atoms, 33 k-points) on 32 vCPUs (Intel Xeon), summing to 3.5 h.", "r²SCAN+U single point with band energies, 3 runs (spin-polarised): from 21 s (76 atoms, 12 k-points, bands at 1 k-point) to 11 min (152 atoms, 24 k-points, bands at 22 k-points, cell with vacuum) on 16 vCPUs (AMD EPYC), summing to 12 min.", "r²SCAN+U single point with band energies, 2 runs (228 atoms, 12 k-points, spin-polarised, cell with vacuum): 20 min (bands at 14 k-points) and 44 min (bands at 13 k-points) on 32 vCPUs (Intel Xeon).", "HSE06 single point with band energies (76 atoms, 8 k-points, bands at 3 k-points, spin-polarised): 3.4 min on 32 vCPUs (Intel Xeon).", "HSE06 single point (76 atoms, 12 k-points, spin-polarised, cell with vacuum): 21 min on 16 vCPUs (Intel Xeon).", "Together these used 370 vCPU-hours.", "These runs were for 4 cuts of its faces together."]}}